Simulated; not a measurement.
{"formula": "Na2MgGeO4", "space_group": "Pc", "property": "electric field gradients and quadrupole couplings", "method": {"name": "r²SCAN", "program": "dft", "known_error": "In our tests on 74 crystals, 83 quadrupole couplings of various elements lay typically 10% from the measured ones, and within 25% four times in five, though small ones can be far off."}, "notes": ["The gradients are for atoms at rest. Vzz is the tensor's principal value of largest size. A coupling is the size of eQVzz/h, for the isotope's tabulated quadrupole moment Q (Stone, IAEA, INDC(NDS)-0833, 2021). A site's number counts its element's sites in the structure's order.", "The remaining notes are on the crystal's structure and ground state.", "The gap in r²SCAN is typically 20 to 30% too narrow, by our tests."], "caution": "Some of these results are doubtful; see the notes after them.", "structure": {"cell": {"a": 5.33, "b": 5.625, "c": 8.89, "beta": 126.78}, "sites": [["Na", "2a", 0, 0.1731, 0], ["Na", "2a", 0.2534, 0.3204, 0.7554], ["Mg", "2a", 0.7367, 0.3165, 0.2499], ["Ge", "2a", 0.4853, 0.1833, 0.5027], ["O", "2a", 0.1305, 0.2072, 0.4749], ["O", "2a", 0.4243, 0.2938, 0.2982], ["O", "2a", 0.5942, 0.1187, 0.031], ["O", "2a", 0.7715, 0.3477, 0.704]], "relaxed_in": "r²SCAN", "starting_structure": "a calculated one from the Materials Cloud three-dimensional crystals database, as copied in the data set Massive Atomic Diversity"}, "values": {"sites": {"Na1": {"Vzz_1e21_V_per_m2": -0.8, "asymmetry": 0.81, "Vzz_axis": "at 90° to its shortest bond (to O)", "isotope": "23Na", "quadrupole_coupling_size_MHz": 2.01, "highest_NQR_line_MHz": 1.11}, "Na2": {"Vzz_1e21_V_per_m2": -0.69, "asymmetry": 0.22, "Vzz_axis": "at 30° to its shortest bond (to O)", "isotope": "23Na", "quadrupole_coupling_size_MHz": 1.74, "highest_NQR_line_MHz": 0.875}, "Mg": {"Vzz_1e21_V_per_m2": 0.33, "asymmetry": 0.1, "isotope": "25Mg", "quadrupole_coupling_size_MHz": 1.57, "highest_NQR_line_MHz": 0.471}, "Ge": {"Vzz_1e21_V_per_m2": -0.47, "asymmetry": 0.9, "isotope": "73Ge", "quadrupole_coupling_size_MHz": 2.24, "highest_NQR_line_MHz": 0.348}, "O1": {"Vzz_1e21_V_per_m2": 8.35, "asymmetry": 0.09, "isotope": "17O", "quadrupole_coupling_size_MHz": 5.17, "highest_NQR_line_MHz": 1.55}, "O2": {"Vzz_1e21_V_per_m2": 8.66, "asymmetry": 0.11, "isotope": "17O", "quadrupole_coupling_size_MHz": 5.36, "highest_NQR_line_MHz": 1.6}, "O3": {"Vzz_1e21_V_per_m2": 8.6, "asymmetry": 0.05, "isotope": "17O", "quadrupole_coupling_size_MHz": 5.32, "highest_NQR_line_MHz": 1.6}, "O4": {"Vzz_1e21_V_per_m2": 8.54, "asymmetry": 0.08, "isotope": "17O", "quadrupole_coupling_size_MHz": 5.29, "highest_NQR_line_MHz": 1.58}}}, "ground_state": {"method": "r²SCAN", "program": "dft", "energy_above_hull_meV_per_atom": 0, "magnetic_order": "none"}, "notes_on_the_results": {"notes": ["Where the asymmetry is near 1, Vzz's sign and axis say little."]}, "run_times": {"this_property": ["r²SCAN single point with electric field gradients (16 atoms, 200 k-points): 9 s on 16 vCPUs (AMD EPYC)."]}}